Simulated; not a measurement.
{"formula": "Nb8RhSi2Sb4", "space_group": "I-42m", "property": "optical response and colour of a metal", "method": {"name": "r²SCAN", "program": "dft", "known_error": "In our tests on 21 metals, its reflectance near 633 nm missed the measured one by 4 percentage points in the median, but by 19 to 28 in copper, TiN and AuAl₂, and in an earlier test by 38 in VN."}, "notes": ["The spectrum is that of independent particles, without local fields or spin–orbit coupling. The free electrons' damping isn't calculated, but taken as 0.1 eV. The transitions between bands are smeared by 0.1 eV, and their lifetimes, which would smooth peaks and dips, are left out.", "A reflectance is a flat surface's at normal incidence, and the colour is that of its mirror reflection in daylight. They and ε are means over polarisations. The film is free-standing and has that mean ε, and the sunlight is AM1.5G. The sphere is far smaller than the wavelength, and a value for a range is a mean over photon energy.", "The lowest plasmon is taken as the first energy at which ε₁ rises through zero with an ε₂ under 2, or under 5 if that zero is sharp. The strongest peak of energy loss can lie far higher. Over 8 eV ε₁ often grazes zero, so the plasmon can be many eV wide, and another zero could have counted. Its energy hasn't been tested against measurement."], "structure": {"cell": {"a": 10.441, "c": 4.99}, "sites": [["Nb", "16j", 0.0823, 0.2935, 0.2432], ["Rh", "2a", 0, 0, 0], ["Si", "4c", 0, 0.5, 0], ["Sb", "8i", 0.1484, 0.1484, 0.7234]], "relaxed_in": "r²SCAN", "starting_structure": "a calculated one, made by putting other elements into a structure from the Materials Project or the Crystallography Open Database and relaxing it with the learned potential PET-OMat"}, "values": {"unscreened_plasma_energy_of_free_electrons_eV": 2.8, "polarisation_of_plasmon_and_onset": "none, as they are those of the mean ε", "lowest_plasmon_eV": 19.68, "interband_onset_eV": null, "reflectance_percent": {"450 nm": 49, "550 nm": 52, "633 nm": 57, "650 nm": 58}, "permittivity_at_633_nm": {"ε1": 0.14, "ε2": 25}, "interband_ε2": {"0.5 eV": 56, "0.75 eV": 37, "1 eV": 37, "1.25 eV": 31, "1.5 eV": 31, "2 eV": 24, "3 eV": 15, "5 eV": 12}, "colour_CIELAB": {"L*": 78, "a*": 2, "b*": 3, "C*": 4}, "sunlight_absorbed_by_an_opaque_piece_percent": 44, "daylight_through_a_10_nm_film_percent": 22, "width_of_hyperbolic_range_eV": 0.0, "absorption_of_a_small_sphere_in_water_um2_per_um3": {"400 to 700 nm": 13, "700 to 1350 nm": 4.0}, "mean_interband_ε2_from_800_to_2500_nm": 36}, "ground_state": {"method": "r²SCAN", "program": "dft", "energy_above_hull_meV_per_atom": 18, "magnetic_order": "none"}, "notes_on_the_results": {"notes": ["The free electrons' plasma energy is 2.80 eV (2.8 across c and 2.9 along c). The mean ε₁ first rises through zero at 0.63 eV, but with an ε₂ of 45 that is too damped to count as a plasmon. The lowest zero that is sharp, or has little loss, is the plasmon at 19.68 eV.", "The mean ε₂ of the transitions between bands is already over 1 at 0.3 eV, the lowest energy that is looked at, so no onset is given. A clear window, in which it stays under 1 just above the plasmon, is looked for only where the plasmon lies under 5 eV.", "At 633 nm, by axis, ε is −0.97 + 24i across c and 2.4 + 26i along c.", "The absorption of a small sphere of it in water has no strong, clear peak between 0.5 and 5 eV, but rises to 41 μm² per μm³ by 5 eV. The sphere's plasmon needs ε₁ near −3.5 and a small ε₂.", "From 3.16 eV to 3.45 eV, ε₁ is negative for one polarisation and positive for another, and that is the widest of several such stretches. But to count as hyperbolic it has to be larger in size than ε₂ in both, and no such range is 0.05 eV wide. Within that stretch it comes nearest at 3.28 eV, where ε is −0.70 + 14i across c and 2.7 + 14i along c."]}, "run_times": {"this_property": ["r²SCAN single point with independent-particle optics (15 atoms, 320 k-points, 80-point k-mesh for the optics, 222 bands, k·p interpolation between the k-points): 4.2 min on 4 vCPUs (Intel Xeon)."]}}